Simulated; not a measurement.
{"formula": "NbO2", "space_group": "P2_1/c", "property": "Seebeck coefficient against doping and temperature", "of": {"carriers": "electrons"}, "method": {"name": "Boltzmann equation at a constant relaxation time, on r²SCAN's bands with spin–orbit coupling", "program": "The DFT code and BoltzTraP2 26.3.1", "known_error": "In our tests on 18 doped crystals with gaps under 1 eV in r²SCAN, it missed 76 measured coefficients by 24 μV/K in the median, and nine in ten by under 100. Our checks add no k-points between the lines that a note describes, so a value can occasionally be off by several times what they show, above all where many bands cross near an edge, as in a supercell."}, "notes": ["The undoped values hang on the gap, and the coefficient above all on the assumption that electrons and holes have the same relaxation time.", "Each mass is that of one parabolic band with as many electrons and the same conductivity or Seebeck coefficient. Those are of the electrons alone, and count the undoped crystal's own among them.", "The values without an axis are for grains of all orientations side by side. In so low a symmetry the axes are the conductivity's principal ones, which are found anew at each doping and temperature.", "While one sign of carrier conducts, the coefficient depends on how the relaxation time changes with energy, and not on its length. The second set of values has scattering in proportion to the density of states, which in doped crystals missed measurements by more, nearly always falling short, and sometimes had the wrong sign.", "Doping only moves the Fermi level in the static crystal's bands, which is crude at 10²¹ per cm³. Phonon drag and polarons are left out, and whether the crystal can be so doped or so heated isn't calculated."], "caution": "Some of these results are doubtful; see the notes after them.", "structure": {"cell": {"a": 5.663, "b": 5.284, "c": 9.724, "beta": 93.97}, "sites": [["Nb", "4e", 0.1252, 0.0908, 0.3745], ["Nb", "4e", 0.3751, 0.6614, 0.3697], ["O", "4e", 0.1078, 0.0347, 0.7721], ["O", "4e", 0.1537, 0.694, 0.0101], ["O", "4e", 0.3604, 0.1974, 0.9884], ["O", "4e", 0.4168, 0.5184, 0.7669]], "relaxed_in": "r²SCAN", "starting_structure": "a guess, made by putting other elements into another crystal's structure, and relaxing or resizing it with learned potentials"}, "values": {"net_doping_per_cm3": [1e+18, 1e+19, 1e+20, 1e+21], "seebeck_coefficient_microvolt_per_K": {"300 K": [-632, -488, -290, -100], "600 K": [-210, -247, -317, -153], "900 K": [-148, -153, -191, -173]}, "seebeck_coefficient_with_scattering_by_density_of_states_microvolt_per_K": {"300 K": [-625, -471, -274, -84], "600 K": [-274, -296, -307, -131], "900 K": [-175, -178, -203, -155]}, "seebeck_coefficient_by_axis_microvolt_per_K": {"best conducting": {"300 K": [-610, -480, -284, -96], "600 K": [-127, -173, -300, -147], "900 K": [-76, -82, -135, -165]}, "second": {"300 K": [-659, -493, -295, -103], "600 K": [-316, -334, -330, -152], "900 K": [-232, -234, -246, -174]}, "third": {"300 K": [-650, -502, -304, -111], "600 K": [-312, -334, -345, -171], "900 K": [-251, -253, -266, -194]}}, "conductivity_over_relaxation_time_1e18_per_ohm_m_s": {"300 K": [0.019, 0.17, 1.7, 15], "600 K": [0.57, 0.62, 1.5, 12], "900 K": [2.6, 2.6, 3.0, 11]}, "conductivity_over_relaxation_time_by_axis_1e18_per_ohm_m_s": {"best conducting": {"300 K": [0.03, 0.26, 2.6, 22], "600 K": [0.95, 1.0, 2.3, 18], "900 K": [4.3, 4.3, 4.8, 15]}, "second": {"300 K": [0.019, 0.17, 1.7, 16], "600 K": [0.52, 0.58, 1.6, 13], "900 K": [2.3, 2.4, 2.9, 11]}, "third": {"300 K": [0.0077, 0.069, 0.69, 6.7], "600 K": [0.24, 0.26, 0.7, 6.1], "900 K": [1.1, 1.2, 1.4, 5.6]}}, "undoped_seebeck_coefficient_microvolt_per_K": {"300 K": -317, "600 K": -206, "900 K": -148}, "undoped_seebeck_coefficient_with_scattering_by_density_of_states_microvolt_per_K": {"300 K": -382, "600 K": -272, "900 K": -174}, "undoped_seebeck_coefficient_by_axis_microvolt_per_K": {"best conducting": {"300 K": -211, "600 K": -121, "900 K": -75}, "second": {"300 K": -503, "600 K": -314, "900 K": -232}, "third": {"300 K": -363, "600 K": -309, "900 K": -251}}, "undoped_conductivity_over_relaxation_time_1e18_per_ohm_m_s": {"300 K": 0.007, "600 K": 0.56, "900 K": 2.6}, "undoped_conductivity_over_relaxation_time_by_axis_1e18_per_ohm_m_s": {"best conducting": {"300 K": 0.012, "600 K": 0.94, "900 K": 4.3}, "second": {"300 K": 0.0062, "600 K": 0.52, "900 K": 2.3}, "third": {"300 K": 0.0028, "600 K": 0.24, "900 K": 1.1}}, "undoped_carriers_of_each_sign_per_cm3": {"300 K": 2.9e+17, "600 K": 3e+19, "900 K": 1.7e+20}, "fermi_level_above_the_conduction_band_bottom_eV": {"300 K": [-0.15, -0.09, -0.03, 0.06], "600 K": [-0.17, -0.17, -0.11, 0.03], "900 K": [-0.16, -0.16, -0.14, -0.01]}, "conductivity_mass_in_electron_masses": {"300 K": [1.7, 1.7, 1.7, 1.9], "600 K": [2.0, 2.0, 2.1, 2.3], "900 K": [2.5, 2.5, 2.5, 2.8]}, "seebeck_mass_in_electron_masses": {"300 K": [4.5, 4.5, 4.4, 3.6], "600 K": [3.5, 3.5, 3.5, 3.1], "900 K": [2.9, 2.9, 2.9, 2.7]}, "highest_power_factor_over_relaxation_time_1e10_W_per_m_K2_s": {"300 K": 19, "600 K": 30, "900 K": 32}, "doping_at_that_power_factor_per_cm3": {"300 K": 4e+20, "600 K": 7e+20, "900 K": 1e+21}, "seebeck_coefficient_at_that_power_factor_microvolt_per_K": {"300 K": -174, "600 K": -181, "900 K": -173}, "gap_of_these_bands_eV": 0.37}, "ground_state": {"method": "r²SCAN", "program": "dft", "energy_above_hull_meV_per_atom": 38, "magnetic_order": "none"}, "notes_on_the_results": {"notes": ["The undoped crystal's own electrons and holes change the coefficient by 10 μV/K or more up to 10¹⁸ per cm³ at 300 K, up to 10²⁰ at 600 K and up to 10²⁰ at 900 K, and the second set's often at heavier doping and lower temperature too. Those values hang on the gap, and on giving electrons and holes the same relaxation time. r²SCAN usually makes a gap too narrow.", "The bands have a gap of 0.37 eV, against a gap of 0.37 eV without spin–orbit coupling.", "Within 0.3 eV of their bottom, the conduction bands have minima at a point near k = (0.14, 0.19, −0.28) (2 valleys) and at a point near k = (0.5, 0.35, 0) (2 valleys, 0.13 eV higher). Here k is in the reciprocal axes of the conventional cell. Valleys with a barrier of under 15 meV between them count as one. Where two bands cross, the interpolation can make the crossing look like a valley.", "The sums count the calculated bands' states within 1.2 eV of the band edges, with BoltzTraP2's limit on the Fermi function's argument (fd._FD_XMAX) set to 60. For the second set, our script finds the mean squared velocity at each energy in bins of 0.005 meV, on up to eight randomly shifted k-meshes.", "BoltzTraP2 interpolated the bands from 884 k-points that symmetry leaves distinct, and misses further points near the edges by about 1 meV. The crystal's lattice planes lie up to 9.7 Å apart, so each k-point near a band edge was put on a line of 12 across the zone, at right angles to those planes. As a check, the sums were repeated with lines of half as many, and with a Fourier series that is smoother from one line to the next, each time with other random shifts. That changes the given tables of Seebeck coefficients and conductivities by 1% or less, with a coefficient's size taken as at least 86 μV/K and at most 500.", "The highest power factor is sought among the dopings of 10¹⁷ to 10²¹ per cm³ that give the coefficient the carriers' own sign, and leave the Fermi level within 0.5 eV of the gap. At 900 K it is still rising at one of those limits.", "The remaining notes are on the crystal's structure and ground state.", "The crystal lies 38 meV per atom above another structure of this formula, one from the Materials Project in space group I4_1/a.", "In r²SCAN, a gap as narrow as this crystal's is often half the real one, or less."]}, "run_times": {"this_property": ["r²SCAN+SOC single point with band energies, 4 runs (24 atoms, 60 k-points): from 29 s (bands at 48 k-points) to 68 s (bands at 126 k-points) on 16 vCPUs (AMD EPYC), summing to 3.6 min.", "r²SCAN+SOC single point with band energies, 3 runs (24 atoms, 60 k-points, bands at 187 k-points): 82 s to 1.9 min each on 16 vCPUs (Intel Xeon), summing to 4.8 min.", "BoltzTraP2, band interpolation and Boltzmann transport, 3 runs (24 atoms, 12 bands): from 14 s (884 irreducible k-points) to 18 s (611 irreducible k-points) on 4 vCPUs (AMD EPYC), summing to 48 s.", "BoltzTraP2, band interpolation and search for valleys (24 atoms, 12 bands, 329 irreducible k-points): 3 s on 4 vCPUs (Intel Xeon).", "Together these used 2.3 vCPU-hours."]}}